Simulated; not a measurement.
{"formula": "C16H16N2O", "space_group": "P2_1", "property": "electric field gradients and quadrupole couplings", "method": {"name": "r²SCAN+rVV10", "program": "dft", "known_error": "In our tests on 74 crystals, 83 quadrupole couplings of various elements lay typically 10% from the measured ones, and within 25% four times in five, though small ones can be far off."}, "notes": ["The gradients are for atoms at rest. Vzz is the tensor's principal value of largest size. A coupling is the size of eQVzz/h, for the isotope's tabulated quadrupole moment Q (Stone, IAEA, INDC(NDS)-0833, 2021). A site's number counts its element's sites in the structure's order.", "Our tests had no ²H, and no ¹⁴N in a molecule. Where water or a CH₃, NH₃ or NH₄ group turns, a measured coupling is an average, and can be far smaller.", "The remaining notes are on the crystal's structure and ground state.", "In a crystal of molecules, the gap in r²SCAN+rVV10 was typically 35 to 45% narrower than by G₀W₀ in our tests."], "caution": "Some of these results are doubtful; see the notes after them.", "structure": {"cell": {"a": 7.998, "b": 5.599, "c": 14.405, "beta": 92.08}, "sites": [["C", "2a", 0.0105, 0, 0.1033], ["C", "2a", 0.0402, 0.6214, 0.1817], ["C", "2a", 0.1071, 0.8412, 0.1572], ["C", "2a", 0.1236, 0.0638, 0.8453], ["C", "2a", 0.1531, 0.4422, 0.9238], ["C", "2a", 0.1709, 0.5193, 0.5044], ["C", "2a", 0.1938, 0.3845, 0.4253], ["C", "2a", 0.2206, 0.2244, 0.8972], ["C", "2a", 0.2071, 0.5882, 0.6767], ["C", "2a", 0.2318, 0.4415, 0.5916], ["C", "2a", 0.2811, 0.9124, 0.1925], ["C", "2a", 0.2782, 0.1658, 0.4308], ["C", "2a", 0.2995, 0.0163, 0.3492], ["C", "2a", 0.3147, 0.2218, 0.5969], ["C", "2a", 0.338, 0.0856, 0.518], ["C", "2a", 0.379, 1.0066, 0.111], ["H", "2a", 0.0628, 0.1697, 0.0826], ["H", "2a", 0.1166, 0.4921, 0.2201], ["H", "2a", 0.1151, 0.5057, 0.7211], ["H", "2a", 0.1036, 0.6873, 0.4992], ["H", "2a", 0.1435, 0.4452, 0.3587], ["H", "2a", 0.1745, 0.8914, 0.8272], ["H", "2a", 0.1631, 0.7672, 0.6588], ["H", "2a", 0.2273, 0.5668, 0.9658], ["H", "2a", 0.3233, 0.6033, 0.7188], ["H", "2a", 0.3476, 0.1789, 0.9183], ["H", "2a", 0.3476, 0.7505, 0.2171], ["H", "2a", 0.3434, 0.8334, 0.3636], ["H", "2a", 0.3607, 0.1572, 0.6642], ["H", "2a", 0.3811, 0.3365, 0.166], ["H", "2a", 0.4033, 0.9159, 0.5232], ["H", "2a", 0.4799, 0.3127, 0.0586], ["O", "2a", 0.4104, 0.867, 0.0478], ["N", "2a", 0.2671, 0.0872, 0.2663], ["N", "2a", 0.4229, 0.2361, 0.1136]], "relaxed_in": "r²SCAN+rVV10", "starting_structure": "a measured one from the Crystallography Open Database"}, "values": {"sites": {"C1": {"Vzz_1e21_V_per_m2": 2.95, "asymmetry": 0.12}, "C2": {"Vzz_1e21_V_per_m2": 2.77, "asymmetry": 0.2}, "C3": {"Vzz_1e21_V_per_m2": 2.25, "asymmetry": 0.88}, "C4": {"Vzz_1e21_V_per_m2": 3.06, "asymmetry": 0.15}, "C5": {"Vzz_1e21_V_per_m2": 3.24, "asymmetry": 0.03}, "C6": {"Vzz_1e21_V_per_m2": 2.87, "asymmetry": 0.14}, "C7": {"Vzz_1e21_V_per_m2": 3.2, "asymmetry": 0.12}, "C8": {"Vzz_1e21_V_per_m2": 3.31, "asymmetry": 0.03}, "C9": {"Vzz_1e21_V_per_m2": 0.78, "asymmetry": 0.42}, "C10": {"Vzz_1e21_V_per_m2": 3.48, "asymmetry": 0.18}, "C11": {"Vzz_1e21_V_per_m2": 1.76, "asymmetry": 0.2}, "C12": {"Vzz_1e21_V_per_m2": 2.39, "asymmetry": 0.39}, "C13": {"Vzz_1e21_V_per_m2": 3.52, "asymmetry": 0.16}, "C14": {"Vzz_1e21_V_per_m2": 2.62, "asymmetry": 0.22}, "C15": {"Vzz_1e21_V_per_m2": 3.2, "asymmetry": 0.13}, "C16": {"Vzz_1e21_V_per_m2": 3.74, "asymmetry": 0.33}, "H1": {"Vzz_1e21_V_per_m2": 2.83, "asymmetry": 0.07, "isotope": "2H", "quadrupole_coupling_size_MHz": 0.196, "highest_NQR_line_MHz": 0.15}, "H2": {"Vzz_1e21_V_per_m2": 2.8, "asymmetry": 0.06, "isotope": "2H", "quadrupole_coupling_size_MHz": 0.193, "highest_NQR_line_MHz": 0.148}, "H3": {"Vzz_1e21_V_per_m2": 2.74, "asymmetry": 0.03, "isotope": "2H", "quadrupole_coupling_size_MHz": 0.189, "highest_NQR_line_MHz": 0.143}, "H4": {"Vzz_1e21_V_per_m2": 2.83, "asymmetry": 0.07, "isotope": "2H", "quadrupole_coupling_size_MHz": 0.195, "highest_NQR_line_MHz": 0.15}, "H5": {"Vzz_1e21_V_per_m2": 2.9, "asymmetry": 0.04, "isotope": "2H", "quadrupole_coupling_size_MHz": 0.201, "highest_NQR_line_MHz": 0.152}, "H6": {"Vzz_1e21_V_per_m2": 2.89, "asymmetry": 0.06, "isotope": "2H", "quadrupole_coupling_size_MHz": 0.2, "highest_NQR_line_MHz": 0.153}, "H7": {"Vzz_1e21_V_per_m2": 2.8, "asymmetry": 0.04, "isotope": "2H", "quadrupole_coupling_size_MHz": 0.194, "highest_NQR_line_MHz": 0.147}, "H8": {"Vzz_1e21_V_per_m2": 2.76, "asymmetry": 0.05, "isotope": "2H", "quadrupole_coupling_size_MHz": 0.191, "highest_NQR_line_MHz": 0.146}, "H9": {"Vzz_1e21_V_per_m2": 2.78, "asymmetry": 0.04, "isotope": "2H", "quadrupole_coupling_size_MHz": 0.192, "highest_NQR_line_MHz": 0.146}, "H10": {"Vzz_1e21_V_per_m2": 2.85, "asymmetry": 0.06, "isotope": "2H", "quadrupole_coupling_size_MHz": 0.197, "highest_NQR_line_MHz": 0.151}, "H11": {"Vzz_1e21_V_per_m2": 2.58, "asymmetry": 0.04, "isotope": "2H", "quadrupole_coupling_size_MHz": 0.178, "highest_NQR_line_MHz": 0.135}, "H12": {"Vzz_1e21_V_per_m2": 2.57, "asymmetry": 0.07, "isotope": "2H", "quadrupole_coupling_size_MHz": 0.177, "highest_NQR_line_MHz": 0.136}, "H13": {"Vzz_1e21_V_per_m2": 2.86, "asymmetry": 0.06, "isotope": "2H", "quadrupole_coupling_size_MHz": 0.198, "highest_NQR_line_MHz": 0.151}, "H14": {"Vzz_1e21_V_per_m2": 3.73, "asymmetry": 0.14, "isotope": "2H", "quadrupole_coupling_size_MHz": 0.258, "highest_NQR_line_MHz": 0.202}, "H15": {"Vzz_1e21_V_per_m2": 2.82, "asymmetry": 0.07, "isotope": "2H", "quadrupole_coupling_size_MHz": 0.195, "highest_NQR_line_MHz": 0.149}, "H16": {"Vzz_1e21_V_per_m2": 2.99, "asymmetry": 0.16, "isotope": "2H", "quadrupole_coupling_size_MHz": 0.207, "highest_NQR_line_MHz": 0.164}, "O": {"Vzz_1e21_V_per_m2": -13.5, "asymmetry": 0.47, "isotope": "17O", "quadrupole_coupling_size_MHz": 8.34, "highest_NQR_line_MHz": 2.4}, "N1": {"Vzz_1e21_V_per_m2": -8.61, "asymmetry": 0.15, "Vzz_axis": "at 50° to its shortest bond (to C)", "isotope": "14N", "quadrupole_coupling_size_MHz": 4.26, "highest_NQR_line_MHz": 3.35}, "N2": {"Vzz_1e21_V_per_m2": -6.12, "asymmetry": 0.31, "Vzz_axis": "at 88° to the line to its nearest atom, an H", "isotope": "14N", "quadrupole_coupling_size_MHz": 3.02, "highest_NQR_line_MHz": 2.5}}}, "ground_state": {"method": "r²SCAN+rVV10", "program": "dft", "energy_above_hull_meV_per_atom": 159, "magnetic_order": "none"}, "notes_on_the_results": {"notes": ["By Löwdin's projections, N1's p orbital along the axis of Vzz holds 1.58 electrons, and the two across it 1.16 each on average; N2's p orbital along the axis of Vzz holds 1.63 electrons, and the two across it 1.30 each on average. These counts move charge from anions to cations, so they compare only between sites with like neighbours, and to about 0.03 electron. In our tests such counts followed large changes of a gradient, but not always those of about 10%.", "Where the asymmetry is near 1, Vzz's sign and axis say little.", "The remaining notes are on the crystal's structure and ground state.", "Its volume ends 7% smaller than in the measured structure from which it began. The calculation leaves out thermal and zero-point expansion."]}, "run_times": {"this_property": ["r²SCAN+rVV10 single point with electric field gradients (70 atoms, 60 k-points): 41 s on 16 vCPUs (Intel Xeon).", "r²SCAN+rVV10 single point (70 atoms, 60 k-points): 71 s on 16 vCPUs (Intel Xeon).", "Together these used 30 vCPU-minutes."]}}